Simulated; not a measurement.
{"formula": "La4In2C", "space_group": "I4_1/amd", "property": "optical response and colour of a metal", "method": {"name": "r²SCAN", "program": "dft", "known_error": "In our tests on 21 metals, its reflectance near 633 nm missed the measured one by 4 percentage points in the median, but by 19 to 28 in copper, TiN and AuAl₂, and in an earlier test by 38 in VN."}, "notes": ["The spectrum is that of independent particles, without local fields or spin–orbit coupling. The free electrons' damping isn't calculated, but taken as 0.1 eV. The transitions between bands are smeared by 0.1 eV, and their lifetimes, which would smooth peaks and dips, are left out.", "A reflectance is a flat surface's at normal incidence, and the colour is that of its mirror reflection in daylight. They and ε are means over polarisations. The film is free-standing and has that mean ε, and the sunlight is AM1.5G. The sphere is far smaller than the wavelength, and a value for a range is a mean over photon energy.", "r²SCAN misplaces the f levels of La, so the transitions from or to them are unreliable.", "The lowest plasmon is taken as the first energy at which ε₁ rises through zero with an ε₂ under 2, or under 5 if that zero is sharp. The strongest peak of energy loss can lie far higher. Over 8 eV ε₁ often grazes zero, so the plasmon can be many eV wide, and another zero could have counted. Its energy hasn't been tested against measurement."], "structure": {"origin_choice": 2, "cell": {"a": 5.234, "c": 29.712}, "sites": [["La", "8e", 0, 0.25, 0.1245], ["La", "8e", 0, 0.25, 0.7907], ["In", "8e", 0, 0.25, 0.2907], ["C", "4a", 0, 0.75, 0.125]], "relaxed_in": "r²SCAN", "starting_structure": "a calculated one, made by putting other elements into a structure from the Materials Project or the Crystallography Open Database and relaxing it with the learned potential PET-OMat"}, "values": {"unscreened_plasma_energy_of_free_electrons_eV": 2.36, "least_unscreened_plasma_energy_over_polarisations_eV": 1.68, "polarisation_of_plasmon_and_onset": "across c", "lowest_plasmon_eV": 11.18, "interband_onset_eV": null, "reflectance_percent": {"450 nm": 52, "550 nm": 57, "633 nm": 58, "650 nm": 58}, "permittivity_at_633_nm": {"ε1": -3.2, "ε2": 22}, "interband_ε2": {"0.5 eV": 32, "0.75 eV": 30, "1 eV": 29, "1.25 eV": 35, "1.5 eV": 32, "2 eV": 21, "3 eV": 11, "5 eV": 7.3}, "plasmonic_quality_−ε1/ε2_at_633_nm": 0.15, "colour_CIELAB": {"L*": 80, "a*": 0, "b*": 5, "C*": 5}, "sunlight_absorbed_by_an_opaque_piece_percent": 44, "daylight_through_a_10_nm_film_percent": 25, "width_of_hyperbolic_range_eV": 0.0, "absorption_of_a_small_sphere_in_water_um2_per_um3": {"400 to 700 nm": 18, "700 to 1350 nm": 4.2}, "mean_interband_ε2_from_800_to_2500_nm": 31}, "ground_state": {"method": "r²SCAN", "program": "dft", "energy_above_hull_meV_per_atom": 39, "magnetic_order": "none"}, "notes_on_the_results": {"notes": ["The free electrons' plasma energy is 2.36 eV (2.6 across c and 1.7 along c). The plasmon is given for light polarised across c, where the crystal conducts best. That polarisation's ε₁ first rises through zero at 0.57 eV, but with an ε₂ of 32 that is too damped to count as a plasmon. The lowest zero that is sharp, or has little loss, is the plasmon at 11.18 eV.", "Up to 8 eV, the mean ε₂ of the transitions between bands has a local peak of 34 at 1.3 eV. For light polarised across c, the ε₂ of the transitions between bands is already over 1 at 0.3 eV, the lowest energy that is looked at, so no onset is given. A clear window, in which it stays under 1 just above the plasmon, is looked for only where the plasmon lies under 5 eV.", "At 633 nm, depending on the polarisation, it reflects 56% across c and 64% along c, a contrast of 8 points.", "The absorption of a small sphere of it in water has no strong, clear peak between 0.5 and 5 eV, but rises to 69 μm² per μm³ by 5 eV. The sphere's plasmon needs ε₁ near −3.5 and a small ε₂.", "From 1.47 eV to 1.94 eV, ε₁ is negative for one polarisation and positive for another, and that is the widest of several such stretches. But to count as hyperbolic it has to be larger in size than ε₂ in both, and no such range is 0.05 eV wide. Within that stretch it comes nearest at 1.54 eV, where ε is 1.9 + 27i across c and −3.0 + 38i along c."]}, "run_times": {"this_property": ["r²SCAN single point with independent-particle optics (14 atoms, 144 k-points, 285 bands, k·p interpolation between the k-points): 3.5 min on 4 vCPUs (AMD EPYC)."]}}